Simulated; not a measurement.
{"formula": "W6Mo5Mn", "space_group": "P-1", "property": "magnetic ground state among collinear orders", "method": {"name": "r²SCAN", "program": "dft", "known_error": "On metals of V to Ni other than oxides and halides in our tests, it told rightly whether a magnet has a net moment or is an antiferromagnet in 82 of 96, made strong magnets' net moments 14% too large on average, and gave moments to 13 of 22 that have no magnetic order. Its competing phases and elements may have used any of our builds. Put on one zero, their energies agreed within 0.13 meV per atom in nine of ten, but about one magnetic run in fifty ended in another state."}, "notes": ["The moments are spins alone, and a site's is that within a sphere whose radius is about 0.4 of its atom's shortest bond.", "A label such as W1 counts that element's sites, in the structure's order.", "The values with spin–orbit coupling rest on a further run, with no atom moved and the spins started along c. All the others leave it out.", "Plain r²SCAN's moments in the antiferromagnetic metals that we tested were about right where the measured ones are large, but 1 to 2 μB too high where those are about 2 μB or less. Plain r²SCAN also gives moments, small or large, to many metals that have no magnetic order."], "caution": "Some of these results are doubtful; see the notes after them.", "structure": {"cell": {"a": 5.224, "b": 5.452, "c": 6.859, "alpha": 82.49, "beta": 78.03, "gamma": 79.94}, "sites": [["W", "2i", 0.1637, 0.0872, 0.3302], ["W", "2i", 0.1667, 0.5834, 0.334], ["W", "2i", 0.4947, 0.7481, 0.9998], ["Mo", "1a", 0, 0, 0], ["Mo", "2i", 0.3305, 0.1693, 0.6694], ["Mo", "2i", 0.3344, 0.6683, 0.6653], ["Mn", "1c", 0, 0.5, 0]], "relaxed_in": "r²SCAN", "starting_structure": "a calculated one from the Alexandria database"}, "values": {"magnetic_order": "antiferromagnetic", "kind_of_order_is_decided_in_this_method": true, "net_moment_μB_per_formula_unit": 0.0, "site_moments_μB": {"W1": [0.08, -0.08], "W2": [0.07, -0.07], "W3": [0.12, -0.12], "Mo1": [0.2, -0.2], "Mo2": [0.1, -0.1], "Mo3": [0.11, -0.11], "Mn": [3.27, -3.27]}, "with_spin_orbit": {"sizes_of_spin_moments_μB": {"Mo": {"from": 0.1, "to": 0.2}, "Mn": 3.26}}, "without_it_on_the_same_k_points": {"sizes_of_spin_moments_μB": {"Mo": {"from": 0.1, "to": 0.2}, "Mn": 3.26}}, "list_of_orders": [{"order": "the ground state's order (spins opposed in all of the Mn–Mn pairs at 5.22 Å, none at 5.46 Å and all at 6.86 Å)", "energy_meV_per_magnetic_atom": -13.6}, {"order": "parallel spins", "energy_meV_per_magnetic_atom": 0}, {"order": "spins opposed in none of the Mn–Mn pairs at 5.22 Å, none at 5.46 Å and half at 6.86 Å", "energy_meV_per_magnetic_atom": 13.8}, {"order": "spins opposed in all of the Mn–Mn pairs at 5.22 Å, none at 5.46 Å and half at 6.86 Å", "energy_meV_per_magnetic_atom": 30}]}, "ground_state": {"method": "r²SCAN", "program": "dft", "energy_above_hull_meV_per_atom": 48}, "notes_on_the_results": {"notes": ["By their coarse meshes of k-points, the list's energies can be several meV off.", "Spins are opposed in all of the Mn–Mn pairs at 5.22 Å and in none at 5.45 Å. The spins form alternating (101) layers, 4.5 Å apart.", "This is the lowest state found from eight collinear starts. The list's distances and energies, per Mn, are from rougher runs with fewer k-points, on the structure relaxed from parallel spins. With the two compared states relaxed and with the full k-points, this state lies 6.2 meV per Mn below parallel spins. The list leaves out further states, from +75 up."]}}